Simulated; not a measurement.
{"formula": "La2O3", "space_group": "P-3m1", "property": "the elastic constants, and the bulk, shear and Young's moduli", "method": {"name": "small strains, starting from the crystal as relaxed in r²SCAN", "program": "our DFT code", "run_in": "r²SCAN", "as_run": ["Our DFT code strained the relaxed crystal, in r²SCAN."], "by_quantity": ["bulk modulus: r²SCAN, Hill's mean"], "in_general": "The cell is strained slightly along each independent direction, its atoms are relaxed, and the elastic constants are read from the stresses, in the ground state's own method and magnetic order. The moduli are Hill's means for a dense polycrystal at 0 K. They say how a perfect crystal gives at first, and nothing of when it yields or breaks. Our DFT code, VASP or ABINIT gives the forces and stresses, and our own scripts fit the constants to them. Outside our DFT code they also relax the atoms, and they correct VASP's stress for its cutoff."}, "notes": ["Our DFT code strained the relaxed crystal, in r²SCAN."], "caution": "Some of these results are doubtful; see the notes after them.", "structure": {"cell": {"a": 3.935, "c": 6.126}, "sites": [["La", "2d", "1/3", "2/3", 0.2461], ["O", "1a", 0, 0, 0], ["O", "2d", "1/3", "2/3", 0.6461]], "relaxed_in": "r²SCAN", "starting_structure": "a calculated one from the Materials Project"}, "values": {"bulk_modulus_in_GPa": 122, "shear_modulus_in_GPa": 43, "Young's_modulus_in_GPa": 115}, "notes_on_the_results": {"notes": ["Elastic constants in GPa (atoms relaxed under strains of about 1%, x along a and y in the plane of a and b): C₁₁ = 212, C₁₂ = 127, C₁₃ = 85.1, C₃₃ = 134, C₄₄ = 63.8, C₁₄ = 31.3.", "A polycrystal, by Hill's mean: bulk modulus 122 GPa, shear modulus 42.7 GPa, Young's modulus 115 GPa, Poisson's ratio 0.34. The crystal is so anisotropic that the mean is only a rough guide, since Reuss's and Voigt's bounds put the shear modulus between 34.0 and 51.4 GPa."]}, "run_times": {"this_calculation": ["Our DFT code, r²SCAN relaxation in a fixed cell for the elastic constants, 4 runs (5 atoms, 288 k-points): from 7 s (3 steps) to 14 s (4 steps) on 4 vCPUs, summing to 37 s."]}}